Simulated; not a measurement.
{"formula": "YAuS2", "space_group": "R-3m", "property": "effective masses", "method": {"name": "r²SCAN+rVV10 without spin–orbit coupling or phonons, as the bare bands' conductivity masses, averaged over each edge's carriers at 300 K", "program": "The DFT code and BoltzTraP2 26.3.1", "known_error": "In our tests against HSE06 with spin–orbit coupling, r²SCAN's mean masses were 8% off for the electrons of 12 semiconductors and 13% off for the holes of nine, which were mostly too light."}, "notes": ["A carrier's mass is the harmonic mean over directions.", "The distance to the next band is the least at one k-point, among the states within 0.1 eV of the edge.", "Spin–orbit coupling on its heavy atoms can change the masses markedly.", "Spin–orbit coupling splits a degenerate valence top, and can make the holes' density-of-states mass lighter.", "Coordinates of k are in the reciprocal axes of the conventional cell.", "The remaining notes are on the crystal's structure and ground state.", "The gap in r²SCAN+rVV10 is typically 20 to 30% too narrow, by our tests.", "With spin–orbit coupling a gap in r²SCAN+rVV10 is usually too narrow, so it needn't be nearer the real one than the gap without."], "caution": "The crystal's structure or ground state is in some doubt; see the notes after the results.", "structure": {"cell": {"a": 4.06, "c": 22.081}, "sites": [["Y", "3a", 0, 0, 0], ["Au", "3b", 0, 0, 0.5], ["S", "6c", 0, 0, 0.3968]], "relaxed_in": "r²SCAN+rVV10", "starting_structure": "a calculated one from the Alexandria database"}, "values": {"electron_mass_mₑ": 0.61, "electron_masses_by_direction_mₑ": {"in the ab plane": 0.59, "along c": 0.66}, "electron_density_of_states_mass_mₑ": 2.0, "effective_density_of_conduction_states_at_300_K_per_cm3": 7.3e+19, "conduction_bottom_at": "near k = (0.4, 0, 1.4)", "distance_to_the_next_conduction_band_eV": 1.78, "hole_mass_mₑ": 0.58, "hole_masses_by_direction_mₑ": {"in the ab plane": 0.75, "along c": 0.39}, "hole_density_of_states_mass_mₑ": 0.95, "effective_density_of_valence_states_at_300_K_per_cm3": 2.3e+19, "valence_top_at": "zone-boundary point k = (0, 0, 1.5)", "distance_to_the_next_valence_band_eV": 0.0}, "ground_state": {"method": "r²SCAN+rVV10", "program": "dft", "energy_above_hull_meV_per_atom": 78, "magnetic_order": "none"}, "notes_on_the_results": {"notes": ["Two bands meet at the valence top, to within 5 meV.", "The remaining notes are on the crystal's structure and ground state.", "Another structure of this formula, one built by analogy with a form of YCuS₂, in space group Pnma, lies 37 meV per atom below the crystal."]}, "run_times": {"this_property": ["r²SCAN+rVV10 single point with band energies, 7 runs (4 atoms, 100 k-points): from 6 s (bands at 58 k-points) to 16 s (bands at 320 k-points) on 4 vCPUs (AMD EPYC), summing to 66 s.", "BoltzTraP2, band interpolation and Boltzmann transport (4 atoms, 3 bands, 615 irreducible k-points): 36 s on 4 vCPUs (AMD EPYC).", "Together these used 6.8 vCPU-minutes."]}}